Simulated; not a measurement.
{"material": "amorphous Hf₈₈Y₁₂ oxide", "nominal_atomic_percent": {"Hf": 29.93, "O": 65.99, "Y": 4.08}, "how_its_cells_were_made": "The learned potential PET-MAD-S 1.6 cooled 6 melts of about 100 atoms (starting temperature 4300 to 4500 K) at 95 to 280 K/ps, with its pressure corrected to DFT's, to 45% of their starting temperature, and then to 300 K in a few ps. VASP, in r²SCAN+rVV10 without spin, then relaxed each glass's atoms and volume at 0 K. Springs kept the hot anions from pairing. So fast a quench leaves more disorder than a real glass has, and the composition may really crystallise or unmix.", "cells": 6, "density": {"method": "The volume that VASP's r²SCAN+rVV10 gave after the learned potential's quench.", "known_error": "It was 4% from the measured density (root mean square) in 45 oxide glasses and dense films.", "g_per_cm3": 9.0}, "thermal_conductivity": {"method": "Calculated by the harmonic theory of Allen and Feldman, in r²SCAN+rVV10 without spin, by our plane-wave PAW DFT code. That relaxed each cell's atoms again at its volume, to 0.003 eV/Å, and found its force constants by perturbation theory, at 500 eV and Γ. They were interpolated to 4×4×4 wavevectors, with the long-ranged forces of the Born charges. A mode's diffusivity sums its couplings to the others by the heat flux, and we gave that sum's delta function a Gaussian's standard deviation of 1.1 meV, which is four spacings of the lower half of the modes. The modes have Bose–Einstein statistics, and the structure is frozen at every temperature. Anharmonicity, the long free paths of sound waves, any electrons' heat and a film's interfaces are left out.", "known_error": "It usually reads low, and it failed its check on films. For about 55 bulk oxide glasses at room temperature, it gave a median 0.8 of the measured value, and 0.65 to 1.1 for eight in ten. About a quarter of those were measured as diffusivities, which we multiplied by our own heat capacities. For 19 oxide and nitride films the median was 0.8 too, but that range was 0.5 to 1.6, and it predicted the changes between one laboratory's films no better than assuming none. In–Zn and In–Ga–Zn oxides read 0.45 to 0.75, and no oxide of Hf or Zr could be checked. Other temperatures are nearly unchecked, and the cold values can be much lower still, as Si₃N₄'s was at 100 K.", "numerical_tests": "In tests on three to fourteen oxide cells each, other k-points, a higher cutoff or HSE06 moved the value at 300 K by under 2%. Twice the atoms moved Al₂O₃'s by 2%, and SiO₂'s by −1 ± 8%. VASP's force constants, with our own sum, agreed within 3% in two cells.", "at_300_k_w_per_m_k": 0.843, "its_standard_error_over_the_cells": 0.02, "by_cell_at_300_k_w_per_m_k": {"1": 0.835, "2": 0.837, "3": 0.91, "4": 0.814, "5": 0.797, "6": 0.863}, "thermal_diffusivity_at_300_k_mm2_per_s": 0.333, "by_temperature_w_per_m_k": {"100 K": 0.414, "150 K": 0.573, "200 K": 0.693, "250 K": 0.78, "300 K": 0.843, "400 K": 0.92, "500 K": 0.964, "600 K": 0.989}}, "minimum_thermal_conductivity": {"method": "Cahill and Pohl's formula, for comparison, with the speeds of sound from Voigt's averages of VASP's r²SCAN+rVV10 elastic constants. For those a learned potential proposed how the ions follow a strain.", "known_error": "For about 75 oxides and nitrides, the value at 300 K was a median 1.0 times the measured one, and 0.7 to 1.6 for eight in ten. Such cells' Young's moduli average about a fifth under the measured ones, so the speeds are probably a tenth low.", "longitudinal_and_transverse_speeds_km_per_s": [4.79, 2.49], "at_300_k_w_per_m_k": 0.91, "at_high_temperature_w_per_m_k": 1.0}, "thermodynamics": {"method": "Our harmonic sums over the same r²SCAN+rVV10 modes of our DFT code, at constant volume.", "known_error": "They weren't checked against measurements. They leave out anharmonicity, expansion, the glass transition and the configurational entropy.", "heat_capacity_j_per_g_k": {"100 K": 0.12, "150 K": 0.177, "200 K": 0.223, "250 K": 0.257, "300 K": 0.281, "400 K": 0.313, "500 K": 0.33, "600 K": 0.341}, "vibrational_entropy_at_300_k_j_per_k_and_mole_of_atoms": 20.5, "zero_point_energy_mev_per_atom": 66.6}, "vibrations": {"method": "Our sums over the same harmonic r²SCAN+rVV10 modes and Allen–Feldman diffusivities of our DFT code, with the cells pooled. A participation ratio is 1 where all atoms share a mode's energy equally.", "known_error": "They weren't checked against measurements. In four cells of various glasses, VASP's wavenumbers agreed within about 5 cm⁻¹ (root mean square). So small a cell describes the lowest band poorly, and overstates a localised mode's participation ratio.", "columns": ["per cent of the modes", "their mean diffusivity in mm²/s", "per cent of the conductivity at 300 K", "their mean participation ratio at Γ", "per cent of the infrared intensity at Γ, by the Born charges of every cell"], "by_wavenumber_per_cm": {"0 to 50": [1.9, 0.768, 5.6, 0.19, 0.2], "50 to 100": [8.3, 0.46, 14.8, 0.24, 0.7], "100 to 150": [10.6, 0.386, 15.6, 0.26, 1.5], "150 to 200": [9.2, 0.34, 11.6, 0.32, 3.4], "200 to 250": [8.3, 0.251, 7.5, 0.35, 7.3], "250 to 300": [6.9, 0.263, 6.2, 0.36, 12.3], "300 to 350": [6.3, 0.297, 6.1, 0.33, 14.4], "350 to 400": [6.8, 0.322, 6.6, 0.34, 15.2], "400 to 450": [7.2, 0.308, 6.3, 0.33, 13.8], "450 to 500": [7.1, 0.303, 5.6, 0.33, 10.1], "500 to 550": [6.5, 0.293, 4.6, 0.31, 7.2], "550 to 600": [5.7, 0.289, 3.6, 0.29, 5.2], "600 to 650": [4.4, 0.283, 2.5, 0.27, 3.4], "650 to 700": [3.2, 0.288, 1.6, 0.28, 1.7], "700 to 750": [3.7, 0.231, 1.3, 0.23, 1.6], "750 to 800": [2.6, 0.138, 0.5, 0.14, 1.4], "800 to 850": [1.2, 0.055, 0.1, 0.06, 0.7], "850 to 900": [0.1, 0.043, 0.0, 0.02, 0.2]}}, "dielectric_response": {"method": "Perturbation theory in r²SCAN+rVV10 by our DFT code, on a shifted 2×2×2 mesh, with the ions' part from the harmonic modes at Γ. One soft mode can dominate that part in a cell, so these are medians over every cell.", "known_error": "These weren't themselves checked against measurements. In 356 oxide cells both constants were a median 2% above those of a method in VASP, whose static constant erred by about 25% against measured oxides. That one was 1.6 to 1.8 times too high for five of nine films with much La or Zr, and only 0.4 to 0.6 of the four highest measured constants, those of Nb₂O₅, SrTa₂O₆, LaLuO₃ and a bismuth borate.", "electronic_dielectric_constant": 4.32, "static_dielectric_constant": 18.9, "mean_born_charges_e": {"Hf": 4.94, "O": -2.48, "Y": 3.95}}, "notes_on_the_results": {"remarks": ["1 of the 6 melts showed Bragg peaks at first, and ended amorphous only when cooled again, faster."]}, "run_times": ["r²SCAN+rVV10 relaxation, perturbation theory with a field and Allen–Feldman sums in our DFT code, 6 runs (100 atoms): 850 to 1,032 s each on 16 vCPUs (AMD EPYC)."]}